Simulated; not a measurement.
{"formula": "YPdGe2", "space_group": "R-3m", "property": "electric field gradients and quadrupole couplings", "method": {"name": "r²SCAN", "program": "our DFT code", "known_error": "In our tests on 74 crystals, 83 quadrupole couplings of various elements lay typically 10% from the measured ones, and within 25% four times in five, though small ones can be far off."}, "notes": ["The gradients are for atoms at rest. Vzz is the tensor's principal value of largest size. A coupling is the size of eQVzz/h, for the isotope's tabulated quadrupole moment Q (Stone, IAEA, INDC(NDS)-0833, 2021).", "The gradient at Pd is what is left of large parts that cancel. In our repeats of gradients over 0.3 × 10²¹ V/m² that passed our other checks, our DFT code's and VASP's sizes differed by over a quarter at 3 of 36 sites of Pd and 12 of 55 of Pt."], "caution": "Some of these results are doubtful; see the notes after them.", "structure": {"cell": {"a": 4.167, "c": 15.346}, "sites": [["Y", "3a", 0, 0, 0], ["Pd", "3b", 0, 0, 0.5], ["Ge", "6c", 0, 0, 0.223]], "relaxed_in": "r²SCAN", "starting_structure": "a calculated one from the Alexandria database"}, "values": {"sites": {"Y": {"Vzz_1e21_V_per_m2": 2.16, "asymmetry": 0.0}, "Pd": {"Vzz_1e21_V_per_m2": 0.04}, "Ge": {"Vzz_1e21_V_per_m2": 3.8, "asymmetry": 0.0, "Vzz_axis": "along c", "isotope": "73Ge", "quadrupole_coupling_size_MHz": 18.0, "highest_NQR_line_MHz": 3.0}}}, "ground_state": {"method": "r²SCAN", "program": "our DFT code", "energy_above_hull_meV_per_atom": 60, "magnetic_order": "none"}, "notes_on_the_results": {"notes": ["By Löwdin's projections, Ge's p orbital along the axis of Vzz holds 0.93 electrons, and the two across it 1.00 each on average. These counts move charge from anions to cations, so they compare only between sites with like neighbours, and to about 0.03 electron. In our tests an imbalance of under 0.2 electron followed the gradient poorly.", "At Y and Pd, a coarser mesh of k-points may change the gradient by up to a quarter, or by 0.04 × 10²¹ V/m² where it is small.", "At Pd the asymmetry comes out as 0.00, and 105Pd's coupling and highest NQR line as 0.58 and 0.174 MHz. Only Vzz is given as a value, and it shows only that the gradient is near zero, since in a metal so small a one may be mostly the k-mesh's noise.", "The remaining notes are on the crystal's structure and ground state.", "Another structure of this formula, one from the Materials Project in space group Immm, lies 53 meV per atom below the crystal."]}, "run_times": {"this_property": ["Our DFT code, r²SCAN single point with electric field gradients (4 atoms, 15,680 k-points): 28 s on 16 vCPUs (Intel Xeon).", "Our DFT code, r²SCAN single point with electric field gradients (4 atoms, 5,600 k-points): 27 s on 4 vCPUs (Intel Xeon).", "Our DFT code, r²SCAN single point (4 atoms, 3,125 k-points): 18 s on 4 vCPUs (AMD EPYC).", "Together these used 10 vCPU-minutes."]}}